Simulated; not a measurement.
{"formula": "C12H9O3PSe", "space_group": "R3c", "property": "Bader charges", "method": {"name": "r²SCAN+rVV10, with Bader's analysis of the density", "program": "our DFT code", "known_error": "In our tests on over 100 crystals, our DFT code's and VASP's mean charges of an element differed by 0.01 e in the median, and by about 0.3 e at most, in perchlorates, where our DFT code's match a calculation with all the electrons."}, "notes": ["Sites are numbered by element in the order of the structure's list, and are given only where an element's atoms differ by 0.05 e or more.", "A Bader charge is not an oxidation state: in a salt it's usually smaller, and in an alloy it also counts how the atoms share the space.", "Our own script averages the atoms' charges, and gives any maximum of the density on a bond between two like atoms of a non-metal or metalloid to those atoms.", "The remaining notes are on the crystal's structure and ground state.", "In a crystal of molecules, the gap in r²SCAN+rVV10 was typically 35 to 45% narrower than by G₀W₀ in our tests."], "structure": {"cell": {"a": 12.389, "c": 13.011}, "sites": [["C", "18b", -0.002, 0.1303, 0], ["C", "18b", 0.0217, 0.3951, 0.5966], ["C", "18b", 0.0647, 0.3357, 0.6578], ["C", "18b", 0.0796, 0.222, 0.9357], ["H", "18b", 0.0302, 0.2393, 0.6778], ["H", "18b", 0.0663, 0.2248, 0.398], ["H", "18b", 0.0832, 0.3973, 0.8866], ["P", "6a", 0, 0, 0.055], ["O", "18b", 0.1748, 0.4188, 0.7016], ["Se", "6a", 0, 0, 0.2177]], "relaxed_in": "r²SCAN+rVV10", "starting_structure": "a measured one from the Crystallography Open Database"}, "values": {"mean_charges_e": {"C": 0.04, "H": 0.12, "P": 2.3, "O": -1.14, "Se": -0.49}, "charges_of_unlike_sites_e": {"C1": -0.24, "C2": 0.01, "C3": 0.41, "C4": 0.0}, "mean_basin_volumes_Å3": {"C": 11.8, "H": 6.2, "P": 8.2, "O": 14.4, "Se": 39.0}}, "ground_state": {"method": "r²SCAN+rVV10", "program": "our DFT code", "energy_above_hull_meV_per_atom": 379, "magnetic_order": "none"}, "notes_on_the_results": {"notes": ["The remaining notes are on the crystal's structure and ground state.", "Its volume ends 8% smaller than in the measured structure from which it began. The calculation leaves out thermal and zero-point expansion."]}, "run_times": {"this_property": ["Our DFT code, r²SCAN+rVV10 single point with Bader charges (52 atoms, 108 k-points): 29 s on 16 vCPUs (AMD EPYC)."]}}